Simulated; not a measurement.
{"formula": "Fe3Ge2", "space_group": "R-3m", "property": "shifts of the vibrations at Γ with pressure", "method": {"name": "harmonic modes at Γ, from force constants by displacements in r²SCAN, in cells with 2% less and more volume, with the shape and atoms relaxed, in the same magnetic order", "program": "The DFT code, with our own scripts for the modes and their slopes", "known_error": "In our only test on a metal, Sb, the slope was nearly twice the measured one, while in 14 insulators without moments, half of 62 measured slopes, all under 10 cm⁻¹ per GPa, were met within 0.4."}, "notes": ["A Grüneisen parameter is −d ln ν/d ln V, and a slope is that times the frequency over the bulk modulus, both at zero pressure and 0 K.", "In our tests, two codes' Grüneisen parameters differed by up to 0.15 for lines above 170 cm⁻¹, and mostly by up to 0.4 for those from 90 to 150, and none under 90 was compared. For a line near 90 cm⁻¹ that pressure softens fast, they were −5.9 and −4.4.", "In our tests on 20 non-magnetic metals in r²SCAN, 1.5 times the k-points along each axis changed the highest line's Grüneisen parameter by 3% or less in 18, and by 10 and 14% in the other two.", "The k-points can move a metal's low modes far: in our tests a denser mesh raised one by half in one metal, and made a large imaginary one real in another.", "The remaining notes are on the crystal's structure and ground state.", "r²SCAN puts the magnetic metals Cr, Fe and Co too low in energy beside many of their compounds, so one that has been made can seem unstable, most of all where that element is among its competing phases.", "r²SCAN can give a metal moments that are too large, or that the real one lacks, and can choose the wrong order."], "caution": "Some of these results are doubtful; see the notes after them.", "values": {"highest_mode_slope_cm-1_per_GPa": 5.2, "highest_mode_gruneisen_parameter": 2.0, "least_gruneisen_parameter_of_modes_from_50_cm-1": 0.47, "modes": [{"frequency_cm-1": 92, "symmetry": "Eg", "allowed_in": "Raman", "gruneisen_parameter": 2.4, "slope_cm-1_per_GPa": 1.8, "kinetic_energy_and_motion": "Fe 65%, Ge 35%"}, {"frequency_cm-1": 128, "symmetry": "Eu", "allowed_in": "infrared", "gruneisen_parameter": 1.2, "slope_cm-1_per_GPa": 1.3, "kinetic_energy_and_motion": "Ge 88%"}, {"frequency_cm-1": 139, "symmetry": "A1g", "allowed_in": "Raman", "gruneisen_parameter": 0.8, "slope_cm-1_per_GPa": 0.9, "kinetic_energy_and_motion": "Ge 88%"}, {"frequency_cm-1": 151, "symmetry": "Eg", "allowed_in": "Raman", "gruneisen_parameter": 1.4, "slope_cm-1_per_GPa": 1.7, "kinetic_energy_and_motion": "Ge 85%"}, {"frequency_cm-1": 169, "symmetry": "A2u", "allowed_in": "infrared", "gruneisen_parameter": 1.0, "slope_cm-1_per_GPa": 1.4, "kinetic_energy_and_motion": "Ge 85%, Fe 15%"}, {"frequency_cm-1": 181, "symmetry": "Eg", "allowed_in": "Raman", "gruneisen_parameter": 1.36, "slope_cm-1_per_GPa": 2.0, "kinetic_energy_and_motion": "Fe 67%, Ge 33%"}, {"frequency_cm-1": 185, "symmetry": "Eu", "allowed_in": "infrared", "gruneisen_parameter": 1.87, "slope_cm-1_per_GPa": 2.8, "kinetic_energy_and_motion": "Fe 74%, Ge 26%"}, {"frequency_cm-1": 207, "symmetry": "A1g", "allowed_in": "Raman", "gruneisen_parameter": 1.42, "slope_cm-1_per_GPa": 2.4, "kinetic_energy_and_motion": "Ge 71%, Fe 29%"}, {"frequency_cm-1": 219, "symmetry": "A2g", "allowed_in": "neither Raman nor infrared", "gruneisen_parameter": 0.47, "slope_cm-1_per_GPa": 0.8, "kinetic_energy_and_motion": "Fe 100%"}, {"frequency_cm-1": 223, "symmetry": "A1u", "allowed_in": "neither Raman nor infrared", "gruneisen_parameter": 1.58, "slope_cm-1_per_GPa": 2.9, "kinetic_energy_and_motion": "Fe 100%"}, {"frequency_cm-1": 229, "symmetry": "Eg", "allowed_in": "Raman", "gruneisen_parameter": 1.51, "slope_cm-1_per_GPa": 2.9, "kinetic_energy_and_motion": "Fe 85%; stretches Fe–Ge"}, {"frequency_cm-1": 230, "symmetry": "Eu", "allowed_in": "infrared", "gruneisen_parameter": 1.42, "slope_cm-1_per_GPa": 2.7, "kinetic_energy_and_motion": "Fe 91%; stretches Fe–Ge"}, {"frequency_cm-1": 246, "symmetry": "A1g", "allowed_in": "Raman", "gruneisen_parameter": 1.58, "slope_cm-1_per_GPa": 3.2, "kinetic_energy_and_motion": "Fe 82%, Ge 18%; stretches Fe–Ge"}, {"frequency_cm-1": 276, "symmetry": "A2u", "allowed_in": "infrared", "gruneisen_parameter": 1.78, "slope_cm-1_per_GPa": 4.1, "kinetic_energy_and_motion": "Ge 60%, Fe 40%; stretches Fe–Ge"}, {"frequency_cm-1": 297, "symmetry": "A2u", "allowed_in": "infrared", "gruneisen_parameter": 1.74, "slope_cm-1_per_GPa": 4.3, "kinetic_energy_and_motion": "Fe 92%"}, {"frequency_cm-1": 301, "symmetry": "Eu", "allowed_in": "infrared", "gruneisen_parameter": 1.7, "slope_cm-1_per_GPa": 4.2, "kinetic_energy_and_motion": "Fe 70%, Ge 30%; stretches Fe–Ge"}, {"frequency_cm-1": 307, "symmetry": "Eg", "allowed_in": "Raman", "gruneisen_parameter": 1.84, "slope_cm-1_per_GPa": 4.6, "kinetic_energy_and_motion": "Fe 67%, Ge 33%; stretches Fe–Ge"}, {"frequency_cm-1": 316, "symmetry": "A1g", "allowed_in": "Raman", "gruneisen_parameter": 2.0, "slope_cm-1_per_GPa": 5.2, "kinetic_energy_and_motion": "Fe 77%, Ge 23%; stretches Fe–Ge"}], "bulk_modulus_GPa": 122, "percent_change_of_axes_for_1_percent_of_volume": {"a": 0.32, "c": 0.36}}, "structure": {"cell": {"a": 5.009, "c": 19.053}, "sites": [["Fe", "18h", 0.1649, 0.8351, 0.4398], ["Ge", "6c", 0, 0, 0.1153], ["Ge", "6c", 0, 0, 0.3325]], "relaxed_in": "r²SCAN", "starting_structure": "a guess, made by putting other elements into another crystal's structure, and relaxing or resizing it with learned potentials"}, "ground_state": {"method": "r²SCAN", "program": "dft", "energy_above_hull_meV_per_atom": 24, "magnetic_order": "antiferromagnetic"}, "notes_on_the_results": {"notes": ["If it's really a metal, free electrons largely hide the infrared lines.", "A separate calculation of its harmonic spectrum, by frozen waves, found no imaginary mode at its own wavevectors."]}, "run_times": {"this_property": ["r²SCAN relaxation in a fixed cell, 7 runs (20 atoms, 432 k-points, spin-polarised): from 17 s (1 step) to 62 s (3 steps) on 16 vCPUs (AMD EPYC), summing to 3.7 min.", "r²SCAN finite-difference Γ-point phonons with their ground state, 3 runs (20 atoms, 432 k-points, spin-polarised): 41 to 83 min each on 16 vCPUs, summing to 2.9 h.", "Together these used 47 vCPU-hours."]}}